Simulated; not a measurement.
{"material": "amorphous Si₅₅Al₄₅ oxide", "nominal_atomic_percent": {"Al": 16.22, "O": 63.96, "Si": 19.82}, "how_its_cells_were_made": "The learned potential PET-MAD-S 1.6 cooled 6 melts of about 99 atoms (starting temperature 3900 to 4300 K) at 86 to 95 K/ps, with its pressure corrected to DFT's, to 45% of their starting temperature, and then to 300 K in a few ps. VASP, in r²SCAN+rVV10 without spin, then relaxed each glass's atoms and volume at 0 K. Springs kept the hot anions from pairing. So fast a quench leaves more disorder than a real glass has, and the composition may really crystallise or unmix.", "cell": "Number 2 of 6. One cell's values scatter about the glass's.", "atoms_in_the_cell": {"Al": 16, "O": 64, "Si": 20}, "structure": {"method": "A learned potential's quench, last relaxed in r²SCAN+rVV10 by our DFT code.", "cubic_cell_side_angstrom": 10.923, "positions_angstrom": {"Al": [[10.73, 10.31, 9.96], [3.67, 2.57, 8.66], [7.6, 6.82, 2.8], [6.78, 7.67, 5.82], [1.83, 1.33, 10.38], [1.45, 4.0, 3.22], [4.79, 0.82, 4.42], [2.56, 4.31, 0.17], [4.71, 8.29, 8.66], [1.8, 0.97, 3.86], [5.23, 3.1, 6.53], [3.41, 1.91, 1.94], [8.26, 9.95, 9.03], [10.59, 0.28, 6.99], [10.15, 5.45, 10.16], [2.99, 6.42, 1.67]], "O": [[10.74, 4.37, 3.61], [6.97, 10.38, 0.93], [10.17, 3.91, 8.68], [6.29, 4.36, 6.04], [3.85, 5.66, 0.34], [1.82, 2.34, 2.77], [7.22, 3.18, 3.89], [4.47, 2.44, 5.04], [9.11, 10.63, 2.33], [9.07, 9.8, 10.67], [4.72, 0.53, 0.91], [3.8, 4.12, 9.51], [3.98, 8.48, 4.9], [6.25, 7.32, 4.1], [5.29, 9.47, 2.82], [3.48, 0.6, 3.28], [2.45, 4.23, 4.66], [0.19, 0.98, 10.42], [1.01, 4.7, 10.13], [3.32, 9.09, 7.58], [7.15, 3.03, 1.27], [9.87, 8.88, 4.12], [4.11, 7.05, 2.74], [4.8, 6.63, 9.01], [4.72, 10.77, 5.85], [10.83, 6.17, 5.53], [2.12, 4.87, 1.84], [1.08, 9.26, 9.28], [9.78, 10.57, 8.44], [2.44, 10.78, 0.34], [0.23, 6.79, 2.9], [6.23, 4.75, 10.32], [5.51, 8.39, 6.99], [10.64, 1.99, 7.18], [6.99, 5.59, 1.76], [6.85, 1.91, 6.18], [6.94, 0.03, 8.4], [8.16, 2.35, 8.37], [5.47, 2.31, 8.14], [1.23, 4.93, 7.47], [7.52, 9.17, 5.39], [3.57, 0.94, 9.39], [1.81, 2.58, 8.86], [4.61, 9.42, 9.98], [0.65, 10.74, 3.52], [9.66, 8.44, 6.68], [1.13, 10.24, 6.81], [6.14, 0.98, 3.06], [8.88, 3.64, 6.17], [10.07, 6.43, 8.2], [8.75, 6.18, 3.91], [1.4, 7.53, 7.27], [7.75, 6.62, 6.76], [8.04, 8.2, 1.84], [10.42, 6.81, 0.24], [4.77, 2.99, 2.37], [8.02, 8.25, 8.77], [2.72, 2.57, 0.42], [1.92, 7.55, 1.02], [9.46, 10.92, 5.72], [1.98, 1.67, 5.45], [3.5, 3.33, 7.0], [10.82, 9.03, 1.61], [8.77, 4.68, 10.82]], "Si": [[9.1, 9.39, 5.45], [10.33, 5.88, 3.98], [5.78, 10.71, 1.91], [0.91, 3.9, 8.68], [7.34, 4.56, 0.6], [8.81, 7.43, 7.64], [8.4, 9.64, 1.24], [4.87, 8.09, 3.59], [9.44, 2.94, 7.56], [6.33, 2.71, 2.61], [10.41, 9.86, 2.96], [6.89, 1.51, 7.84], [0.37, 7.47, 1.41], [3.86, 10.72, 10.55], [4.79, 5.35, 9.97], [4.33, 9.29, 6.25], [7.45, 3.4, 5.48], [1.58, 9.06, 7.78], [0.42, 6.28, 7.03], [2.9, 2.97, 5.5]]}}, "density": {"method": "The volume that VASP's r²SCAN+rVV10 gave after the learned potential's quench.", "known_error": "It was 4% from the measured density (root mean square) in 45 oxide glasses and dense films.", "g_per_cm3": 2.57}, "thermal_conductivity": {"method": "Calculated by the harmonic theory of Allen and Feldman, in r²SCAN+rVV10 without spin, by our plane-wave PAW DFT code. That relaxed the cell's atoms again at its volume, to 0.003 eV/Å, and found its force constants by perturbation theory, at 500 eV and Γ. They were interpolated to 4×4×4 wavevectors, with the long-ranged forces of the Born charges. A mode's diffusivity sums its couplings to the others by the heat flux, and we gave that sum's delta function a Gaussian's standard deviation of 1.5 meV, which is four spacings of the lower half of the modes. The modes have Bose–Einstein statistics, and the structure is frozen at every temperature. Anharmonicity, the long free paths of sound waves, any electrons' heat and a film's interfaces are left out.", "known_error": "It usually reads low, and it failed its check on films. For about 55 bulk oxide glasses at room temperature, it gave a median 0.8 of the measured value, and 0.65 to 1.1 for eight in ten. About a quarter of those were measured as diffusivities, which we multiplied by our own heat capacities. For 19 oxide and nitride films the median was 0.8 too, but that range was 0.5 to 1.6, and it predicted the changes between one laboratory's films no better than assuming none. In–Zn and In–Ga–Zn oxides read 0.45 to 0.75, and no oxide of Hf or Zr could be checked. Other temperatures are nearly unchecked, and the cold values can be much lower still, as Si₃N₄'s was at 100 K.", "at_300_k_w_per_m_k": 0.933, "along_x_y_and_z_at_300_k_w_per_m_k": [1.01, 0.819, 0.974], "by_temperature_w_per_m_k": {"100 K": 0.43, "150 K": 0.618, "200 K": 0.755, "250 K": 0.856, "300 K": 0.933, "400 K": 1.04, "500 K": 1.1, "600 K": 1.14}}, "dielectric_response": {"method": "Perturbation theory in r²SCAN+rVV10 by our DFT code, on a shifted 2×2×2 mesh, with the ions' part from the harmonic modes at Γ. One soft mode can dominate that part in a cell.", "known_error": "These weren't themselves checked against measurements. In 356 oxide cells both constants were a median 2% above those of a method in VASP, whose static constant erred by about 25% against measured oxides. That one was 1.6 to 1.8 times too high for five of nine films with much La or Zr, and only 0.4 to 0.6 of the four highest measured constants, those of Nb₂O₅, SrTa₂O₆, LaLuO₃ and a bismuth borate.", "electronic_dielectric_constant": 2.4, "static_dielectric_constant": 5.29, "mean_born_charges_e": {"Al": 2.69, "O": -1.66, "Si": 3.15}}, "run_times": ["r²SCAN+rVV10 relaxation, perturbation theory with a field and Allen–Feldman sums in our DFT code (100 atoms): 343 s on 16 vCPUs (AMD EPYC)."]}